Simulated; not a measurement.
{"material": "Pd3Pb2Se2", "space_group": "R-3m (166)", "method": "Plane-wave PAW DFT in our DFT code, on a perfect, fully ordered crystal, which may really be disordered, or stable only at another pressure or temperature. The main method, r²SCAN, relaxed it at 0 K within its space group, and searched its primitive cell for a lower electronic or magnetic state. Its Fermi surface is in r²SCAN, PBEsol, LAK (the meta-GGA of Lebeda, Aschebrock and Kümmel), HSE06 and r²SCAN with spin–orbit coupling, all from that structure and any moments, with no further search. Spin–orbit coupling is left out unless it's named. The interpolated bands were cut into sheets at a row of energies, for a thermal mean at 295 K, and Chambers's formula was summed over the electrons' semiclassical orbits on them, without magnetic breakdown. Except in any section on phonons, the scattering isn't calculated. Every state is assumed to have either the same mean free path λ or the same relaxation time, whose size then cancels from the weak-field Hall coefficient. In r²SCAN, PBEsol and r²SCAN with spin–orbit coupling the sheets are the program's coarser ones, since the run with the usual ones failed. The Hall tensors for assumed scattering in r²SCAN, PBEsol and r²SCAN with spin–orbit coupling, at 295 K, and any bands' parts of them, come instead from further runs, in which our own code summed the weak-field limit of Chambers's formula over the sheets' triangles, with no orbits. Those sheets were cut at the usual accuracy.", "definitions": "The Hall tensor R is that of E = (R B) × J, and is negative for electrons. Its mean is a third of its trace. The Hall density is 1/|eR|, from that mean, and counts the carriers only for a single round pocket. ρλ is the resistivity times an equal path, and its mean is that of the mean conductivity. The Hall mobility is the size of the mean R over the mean resistivity, so in an anisotropic metal it mixes directions. It's left out where the anisotropy is extreme, or puts it above the mobility for every choice of axes. The ballistic conductance is per area of the named plane. x lies along a, y in the plane of a and b, and z at right angles to both.", "tests": "Our tests, as shares of a Hall tensor's largest component (or of 0.5e-10 m³/C, if that is more), for assumed scattering: in the main method, finer meshes and sheets moved about 4,000 metals' tensors at 0 K by a median 0.3%, about one in 100 by over 10%, and the worst by 56%. Our own sum over the triangles stands in for the orbits where the usual sheets failed, where ρλ differs over tenfold between directions, or where the tensors at 0 and 295 K lie very far apart. In PBEsol, VASP with BoltzTraP2 repeated 131 cells of up to 8 atoms within a median 2.5% for equal paths and 5% for equal times, though a tenth were over about 20% off, and the worst 73%. The finer settings moved the mean transverse magnetoresistance at 100 T nm by a median 0.3% of itself and up to 20%, where it's over 0.001%. HSE06's k-mesh is twice as coarse as the others', and neither it nor the phonons' meshes were tested.", "lab_check": "Our Hall coefficients missed their lab check, which was fixed beforehand for equal paths. In 15 nonmagnetic compounds at room temperature, two of them silicides and none an aluminide, the main method's differed from the measured ones by a median 59%, with one sign wrong, and 5 of 14 elements' signs were wrong too. For equal times the compounds' differed by 57%, with no sign wrong. With the phonons' own scattering they differed by 39%, with no sign wrong, in the 14 that gave a value. Most of the measurements are of films or were read off figures, and three doubtful ones were left out. Other studies of three of our worst misses, which we looked for only afterwards, differ from those used by up to tenfold and lie nearer to ours, so these figures may overstate our errors up to twofold.", "doubts": ["Some of these results are doubtful; see the notes after them."], "with_the_phonons'_scattering": "Its phonons weren't calculated, so its stability is unchecked too.", "Hall_coefficient_at_295_K_for_assumed_scattering_1e-10_m3_C": {"r²SCAN": {"equal_mean_free_paths": {"field along a": 0.817, "field along c": 9.65, "mean": 3.76}, "equal_relaxation_times": {"field along a": -18.4, "field along c": -0.685, "mean": -12.5}}, "PBEsol": {"equal_mean_free_paths": {"field along a": -3.2, "field along c": 8.33, "mean": 0.641}, "equal_relaxation_times": {"field along a": -19.6, "field along c": -2.9, "mean": -14.0}}, "LAK": {"equal_mean_free_paths": {"field along a": 6.61, "field along c": 5.13, "mean": 6.11}, "equal_relaxation_times": {"field along a": -20.8, "field along c": -12.0, "mean": -17.8}}, "HSE06": {"equal_mean_free_paths": {"field along a": 8.27, "field along c": 6.16, "mean": 7.57}, "equal_relaxation_times": {"field along a": -24.0, "field along c": 2.77, "mean": -15.1}}, "r²SCAN with spin–orbit coupling": {"equal_mean_free_paths": {"field along a": -3.75, "field along c": 13.7, "mean": 2.06}, "equal_relaxation_times": {"field along a": -20.2, "field along c": 6.85, "mean": -11.2}}}, "its_mean_for_equal_paths": {"sign": "All 5 methods with a value have it positive, though they share that assumption.", "range_across_methods_1e-10_m3_C": 6.93, "as_percent_of_their_mean_size": 170.0, "equal_times_give_the_opposite_sign_in": ["r²SCAN", "PBEsol", "LAK", "HSE06", "r²SCAN with spin–orbit coupling"]}, "by_band_in_r²SCAN_for_equal_paths": {"about": "The bands near the Fermi level, upwards in energy, but for those with next to no part. Two that a screw axis sticks together on a face of the zone count as one.", "bands": [{"percent_of_the_conductivity": 0.1, "part_of_the_mean_Hall_coefficient_1e-10_m3_C": 0.187}, {"percent_of_the_conductivity": 55.3, "part_of_the_mean_Hall_coefficient_1e-10_m3_C": 18.7}, {"percent_of_the_conductivity": 33.8, "part_of_the_mean_Hall_coefficient_1e-10_m3_C": -9.24}, {"percent_of_the_conductivity": 7.0, "part_of_the_mean_Hall_coefficient_1e-10_m3_C": -3.54}, {"percent_of_the_conductivity": 3.8, "part_of_the_mean_Hall_coefficient_1e-10_m3_C": -2.3}]}, "magnetoresistance": {"about": "The rise of the resistivity in a field, in % and to no finer than 0.001, for equal paths. It depends only on the field times the path. A mean is over fields and currents along x, y and z. These values have no lab check.", "transverse_mean": {"r²SCAN": {"100 T nm": 2.9, "1000 T nm": 90.0}, "PBEsol": {"100 T nm": 2.8, "1000 T nm": 85.0}, "LAK": {"100 T nm": 2.8, "1000 T nm": 92.0}, "HSE06": {"100 T nm": 3.0, "1000 T nm": 100.0}, "r²SCAN with spin–orbit coupling": {"100 T nm": 2.5, "1000 T nm": 86.0}}, "longitudinal_mean": {"r²SCAN": {"100 T nm": 1.4, "1000 T nm": 22.0}, "PBEsol": {"100 T nm": 1.5, "1000 T nm": 27.0}, "LAK": {"100 T nm": 1.2, "1000 T nm": 20.0}, "HSE06": {"100 T nm": 1.1, "1000 T nm": 18.0}, "r²SCAN with spin–orbit coupling": {"100 T nm": 1.0, "1000 T nm": 20.0}}, "in_r²SCAN_at_100_T_nm": {"field along x": {"current along x": 1.6, "current along y": 3.5, "current along z": 2.6}, "field along y": {"current along x": 3.5, "current along y": 1.5, "current along z": 2.6}, "field along z": {"current along x": 2.5, "current along y": 2.5, "current along z": 1.0}}}, "Fermi_surface": {"r²SCAN": {"rho_lambda_1e-16_ohm_m2": {"along a": 44.9, "along c": 36.4, "mean": 41.7}, "mean_speed_1e5_m_s": 3.77, "ballistic_conductance_1e15_S_m2": {"(0001)": 0.198, "(10-10)": 0.173, "(11-20)": 0.17, "(10-11)": 0.178}}, "PBEsol": {"rho_lambda_1e-16_ohm_m2": {"along a": 39.5, "along c": 29.7, "mean": 35.6}, "mean_speed_1e5_m_s": 3.91, "ballistic_conductance_1e15_S_m2": {"(0001)": 0.24, "(10-10)": 0.2, "(11-20)": 0.195, "(10-11)": 0.208}}, "LAK": {"rho_lambda_1e-16_ohm_m2": {"along a": 48.2, "along c": 42.9, "mean": 46.3}, "mean_speed_1e5_m_s": 3.77, "ballistic_conductance_1e15_S_m2": {"(0001)": 0.171, "(10-10)": 0.159, "(11-20)": 0.157, "(10-11)": 0.161}}, "HSE06": {"rho_lambda_1e-16_ohm_m2": {"along a": 45.2, "along c": 51.4, "mean": 47.1}, "mean_speed_1e5_m_s": 4.03, "ballistic_conductance_1e15_S_m2": {"(0001)": 0.15, "(10-10)": 0.164, "(11-20)": 0.163, "(10-11)": 0.161}}, "r²SCAN with spin–orbit coupling": {"rho_lambda_1e-16_ohm_m2": {"along a": 42.4, "along c": 35.1, "mean": 39.6}, "mean_speed_1e5_m_s": 3.36, "ballistic_conductance_1e15_S_m2": {"(0001)": 0.207, "(10-10)": 0.183, "(11-20)": 0.18, "(10-11)": 0.188}}}, "at_0_K": {"Hall_coefficient_1e-10_m3_C": {"r²SCAN": {"equal_mean_free_paths": {"field along a": 4.49, "field along c": 14.0, "mean": 7.66}, "equal_relaxation_times": {"field along a": -16.1, "field along c": 9.27, "mean": -7.63}}, "LAK": {"equal_mean_free_paths": {"field along a": 10.8, "field along c": 9.13, "mean": 10.2}, "equal_relaxation_times": {"field along a": -19.8, "field along c": -1.69, "mean": -13.8}}, "HSE06": {"equal_mean_free_paths": {"field along a": 10.5, "field along c": 15.2, "mean": 12.0}, "equal_relaxation_times": {"field along a": -23.7, "field along c": 28.2, "mean": -6.39}}}, "largest_change_of_a_component_with_finer_meshes_and_sheets_in_r²SCAN": {"equal_mean_free_paths": {"1e-10_m3_C": 0.012, "percent_of_the_largest_component": 0.1}, "equal_relaxation_times": {"1e-10_m3_C": 0.035, "percent_of_the_largest_component": 0.2}}}, "copper_calculated_likewise": {"Hall_coefficient_at_295_K_1e-10_m3_C": {"with_the_phonons'_scattering": {"r²SCAN": -0.399, "PBEsol": -0.389, "RPBE": -0.477}, "equal_mean_free_paths": {"r²SCAN": -0.357, "PBEsol": -0.358, "LAK": -0.35, "HSE06": -0.375}, "equal_relaxation_times": {"r²SCAN": -0.452, "PBEsol": -0.453, "LAK": -0.444, "HSE06": -0.472}}, "transverse_magnetoresistance_at_100_T_nm_percent": {"r²SCAN": 0.027, "PBEsol": 0.027, "LAK": 0.027, "HSE06": 0.028}}, "structure_in_r²SCAN": {"conventional_cell": {"lengths_A": [5.9989, 5.9989, 14.6415], "angles_deg": [90.0, 90.0, 120.0]}, "primitive_vectors_A": [[2.9995, 1.7317, 4.8805], [-2.9995, 1.7317, 4.8805], [0.0, -3.4635, 4.8805]], "fractional_sites": [["Pd", 0.0, 0.0, 0.5], ["Pd", 0.5, 0.0, 0.0], ["Pd", 0.0, 0.5, 0.0], ["Pb", 0.0, 0.0, 0.0], ["Pb", 0.5, 0.5, 0.5], ["Se", 0.2864, 0.2864, 0.2864], ["Se", 0.7136, 0.7136, 0.7136]]}, "notes_on_the_results": {"doubts": ["The mean Hall coefficient's sign depends on the scattering: r²SCAN's for equal paths is the opposite of that for equal times, and so may be wrong.", "In r²SCAN its bands' parts of the mean Hall coefficient for equal paths nearly cancel, so unequal scattering could change even its sign."]}, "run_times": ["r²SCAN relaxation of the crystal, with a search for lower electronic states, in our DFT code (7 atoms): 140 s on 32 vCPUs (AMD EPYC).", "r²SCAN Fermi sheets at 295 K, with their orbits in a magnetic field, in our DFT code, in which at least one calculation stopped for want of memory: 63 s on 16 vCPUs (Intel Xeon).", "r²SCAN Fermi sheets at 295 K, with their orbits in a magnetic field, in our DFT code (7 atoms): 43 s on 16 vCPUs (AMD EPYC).", "r²SCAN Fermi sheets at 0 K, with their orbits in a magnetic field, in our DFT code, 2 runs (7 atoms): 39 to 50 s each on 16 vCPUs (Intel Xeon).", "PBEsol Fermi sheets at 295 K, with their orbits in a magnetic field, in our DFT code, in which at least one calculation stopped for want of memory: 95 s on 16 vCPUs (Intel Xeon).", "PBEsol Fermi sheets at 295 K, with their orbits in a magnetic field, in our DFT code (7 atoms): 48 s on 16 vCPUs (Intel Xeon).", "LAK Fermi sheets at 295 K, with their orbits in a magnetic field, in our DFT code (7 atoms): 201 s on 16 vCPUs (Intel Xeon).", "LAK Fermi sheets at 0 K, with their orbits in a magnetic field, in our DFT code (7 atoms): 105 s on 16 vCPUs (Intel Xeon).", "HSE06 Fermi sheets at 295 K, with their orbits in a magnetic field, in our DFT code (7 atoms): 454 s on 16 vCPUs (Intel Xeon).", "HSE06 Fermi sheets at 0 K, with their orbits in a magnetic field, in our DFT code (7 atoms): 61 s on 16 vCPUs (AMD EPYC).", "r²SCAN with spin–orbit coupling Fermi sheets at 295 K, with their orbits in a magnetic field, in our DFT code, in which at least one calculation stopped for want of memory: 93 s on 16 vCPUs (Intel Xeon).", "r²SCAN with spin–orbit coupling Fermi sheets at 295 K, with their orbits in a magnetic field, in our DFT code (7 atoms): 91 s on 16 vCPUs (Intel Xeon).", "r²SCAN Fermi sheets at 295 K, for the sum over their triangles, in our DFT code (7 atoms): 515 s on 16 vCPUs (Intel Xeon).", "PBEsol Fermi sheets at 295 K, for the sum over their triangles, in our DFT code (7 atoms): 172 s on 16 vCPUs (AMD EPYC).", "r²SCAN with spin–orbit coupling Fermi sheets at 295 K, for the sum over their triangles, in our DFT code (7 atoms): 344 s on 16 vCPUs (AMD EPYC)."]}